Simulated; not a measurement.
{"formula": "Mn3Si", "space_group": "Pm-3n", "property": "magnetic ground state among collinear orders", "method": {"name": "r²SCAN", "program": "dft", "known_error": "On metals of V to Ni other than oxides and halides in our tests, it told rightly whether a magnet has a net moment or is an antiferromagnet in 82 of 96, made strong magnets' net moments 14% too large on average, and gave moments to 13 of 22 that have no magnetic order. Its competing phases and elements may have used any of our builds. Put on one zero, their energies agreed within 0.13 meV per atom in nine of ten, but about one magnetic run in fifty ended in another state."}, "notes": ["The moments are spins alone, and a site's is that within a sphere whose radius is about 0.4 of its atom's shortest bond.", "Another structure of this formula, one from the Materials Project in space group I4mm, lies 50 meV per atom below the crystal.", "Plain r²SCAN's moments in the antiferromagnetic metals that we tested were about right where the measured ones are large, but 1 to 2 μB too high where those are about 2 μB or less. Plain r²SCAN also gives moments, small or large, to many metals that have no magnetic order."], "caution": "Some of these results are doubtful; see the notes after them.", "structure": {"cell": {"a": 4.671}, "sites": [["Mn", "6c", 0.25, 0, 0.5], ["Si", "2a", 0, 0, 0]], "relaxed_in": "r²SCAN", "starting_structure": "a calculated one from the Alexandria database"}, "values": {"magnetic_order": "antiferromagnetic", "kind_of_order_is_decided_in_this_method": false, "net_moment_μB_per_formula_unit": 0.0, "site_moments_μB": {"Mn": [2.92, -2.92]}, "list_of_orders": [{"order": "spins opposed in none of the Mn–Mn pairs at 2.34 Å and 2/3 at 2.86 Å", "energy_meV_per_magnetic_atom": -199}, {"order": "the ground state's order (spins opposed in half of the Mn–Mn pairs at 2.34 Å and half at 2.86 Å)", "energy_meV_per_magnetic_atom": -195}, {"order": "spins opposed in 2/3 of the Mn–Mn pairs at 2.34 Å and 2/3 at 2.86 Å", "energy_meV_per_magnetic_atom": -155}, {"order": "spins opposed in 1/3 of the Mn–Mn pairs at 2.34 Å and 1/3 at 2.86 Å", "energy_meV_per_magnetic_atom": -144}, {"order": "spins opposed in all of the Mn–Mn pairs at 2.34 Å and half at 2.86 Å", "energy_meV_per_magnetic_atom": -133}, {"order": "parallel spins", "energy_meV_per_magnetic_atom": 0}]}, "ground_state": {"method": "r²SCAN", "program": "dft", "energy_above_hull_meV_per_atom": 111}, "notes_on_the_results": {"notes": ["By their coarse meshes of k-points, the list's energies can be several meV off.", "The crystal lies 111 meV per atom above another structure of this formula, one from our own calculations in space group I4/mmm.", "The magnetic order is undecided, since the lowest states are too close to rank with confidence. One of them has a net moment of 3.2 μB per formula unit, and the values are for another. Spins are opposed in half of the Mn–Mn pairs at 2.34 Å and in half at 2.86 Å. The spins form (111) layers 1.3 Å apart, two up and two down.", "This is the lowest state found from 24 collinear starts. The list's distances and energies, per Mn, are from rougher runs with fewer k-points, on one structure close to the final one. With the two compared states relaxed and with the full k-points, this state lies 180 meV per Mn below parallel spins. The order that is lowest in the list has no final run to set against this one, so the pattern of the opposed spins is in doubt.", "By our own fit to the orders' energies, the couplings compete. So a non-collinear order, which this search leaves out, is likely to be lower.", "Parallel spins gain 12.5 meV per Mn when they are relaxed from the opposed order's symmetrised structure and larger moments. The comparison of the orders is with that state.", "In its magnetic order, a distortion strains the crystal by up to 1.3% and shifts atoms by up to 0.05 Å, which is averaged out in the structure that is given."]}}